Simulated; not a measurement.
{"material": "amorphous SiO₂/largely crystalline HfO₂ with an oxide layer of 75% Mo and 25% Tc", "family": "dipole layers between amorphous silica and largely crystalline hafnia", "design": {"dopant": "Tc", "codopant": "Mo", "share": 75}, "added_cations_1e14_per_cm2": {"Mo": 5.44, "Tc": 1.81}, "method": "Learned potentials made this structure. NEP89 quenched the two films, and PET-MAD relaxed them, and then, with every mass set to 25 u, melted the middle of the stack at 5000 K, held it at 3200 K for 4.5 ps, cooled it to 1400 K in 9 ps and then to 100 K, and relaxed it. r²SCAN at 500 eV (PAW, Γ point, dipole correction) then relaxed it for up to 12 steps, towards 0.12 eV/Å. Atoms tagged 0 stayed where the potentials put them, and those tagged 2 moved as one body. The undoped stacks' and crystalline oxides' values were calculated beforehand in the DFT code, with the same PAW files. A threshold shift is the vacuum step of a blank, which is the same stack with a layer of HfO₂, less this stack's. In trials with Tc alone, no chain of bonds joined the silica to the hafnia in 8 of 11 cells. The shift of such a cell is that of two separate faces with the oxide between them, and not of a bonded gate stack.", "check_against_measurements": "This method missed its check: for six elements, differences between mean shifts were 0.32 V off, where 0.25 was allowed and predicting no change gives 0.44. That supports a large change's direction, and not its size. The other quantities are unchecked. No measured shift was compared for Mo. No measured shift was compared for Tc.", "limits": "There is no silicon channel, gate metal or fixed charge, and the layer was put at the interface by hand. The potentials have no explicit long-range electrostatics. PET-MAD's energies favour large dipoles more than r²SCAN's do, so it probably exaggerates differences between layers. The slab's free faces can set its gap. The melt's height is fixed by an assumed volume for each oxide, which the added thickness mostly repeats.", "note": "This is one small glass. Its step scatters from glass to glass by 0.6 to 1.2 V, depending on the layer, so only the mean of many is a prediction. A state's shares are as the DFT code divides it among the atoms, and another division would give other shares.", "zero_of_the_shifts": "The blank only adds HfO₂ to HfO₂, which should shift nothing, yet its vacuum step lies 0.26 ± 0.05 V from that of the stack with no layer, for an unknown cause. So the zero of these shifts is unsure by about that much, and those from the blank were mostly more negative than the measured ones.", "r2SCAN": {"vacuum_step_hafnia_less_silica_eV": -0.874, "slab_gap_eV": 1.908, "highest_filled_state_shares": {"O": 0.95, "Si": 0.0, "Hf": 0.05, "Mo": 0.0, "Tc": 0.0}, "lowest_empty_state_shares": {"O": 0.5, "Si": 0.01, "Hf": 0.0, "Mo": 0.04, "Tc": 0.45}, "threshold_shift_V": -0.801, "largest_force_left_eV_per_angstrom": 0.071, "dopants": {"Mo": {"effective_coordination_number": 3.95, "oxygen_bond_angstrom": 1.782, "share_of_its_oxygens_on_Si": 0.0, "share_of_its_oxygens_on_Hf": 0.71}, "Tc": {"effective_coordination_number": 3.86, "oxygen_bond_angstrom": 1.707, "share_of_its_oxygens_on_Si": 0.12, "share_of_its_oxygens_on_Hf": 0.25}}, "Si_O_Si_bridges": 47, "oxygens_on_one_Si": 2, "O_O_bonds": 0}, "structure_from_the_learned_potentials": {"cell_angstrom": [10.5, 10.5, 31.0], "elements": "O O O Si O O O Si Si Si O O O O Si O O O O O O O O O O Si Si O O O Si Si O Si O O Si O O O Si Si Si O Si O O Si O O O O O O O O Si O Si O O Si Si O Si O Si Si O Si O O O Hf O O Hf O O Hf O O O Hf O O Hf Hf Hf O O Hf Hf O O O Hf Hf O O O O O O O Hf O Hf Hf Hf O O O O O O O Hf O O Hf O O Hf O Hf O O O Hf Hf O Hf O O O O O O O O Hf Hf O O O Mo O O O O O O Mo O Mo O Mo O O O Mo O O Tc O O Tc O O O O Mo O O O O", "tags": "100111011010110110000010100110101110001000001010011100100010110000110111221221111112122221112211212222122111121212221111221121111111212112222121111111111111111111111111111111111", "positions_angstrom": [[8.081, 10.453, 11.903], [8.244, 7.063, 5.022], [1.873, 1.411, 6.842], [3.014, 3.832, 11.878], [8.616, 7.1, 14.234], [2.541, 6.313, 9.966], [1.326, 9.439, 7.111], [7.641, 6.154, 10.937], [9.793, 2.658, 9.427], [7.905, 9.722, 8.318], [7.094, 2.526, 12.104], [9.821, 8.393, 6.301], [7.583, 7.736, 11.271], [1.984, 2.669, 12.411], [4.308, 3.884, 6.231], [0.977, 0.239, 11.53], [5.678, 3.316, 9.995], [9.495, 9.501, 8.648], [7.973, 9.884, 5.107], [5.726, 4.216, 5.508], [7.394, 2.097, 5.375], [3.8, 10.243, 7.336], [9.758, 1.959, 12.456], [7.485, 3.846, 7.424], [7.574, 5.936, 9.329], [7.238, 3.66, 5.811], [0.405, 1.994, 6.591], [0.618, 2.559, 10.314], [6.556, 5.164, 11.642], [1.698, 5.361, 7.578], [4.42, 8.867, 12.655], [2.68, 9.256, 7.958], [3.143, 3.807, 10.258], [2.032, 9.569, 11.16], [8.61, 1.784, 10.104], [7.784, 0.582, 7.437], [1.443, 4.853, 6.047], [3.001, 4.612, 5.536], [2.475, 5.325, 12.294], [8.394, 4.509, 5.033], [8.338, 4.94, 8.282], [3.43, 1.327, 7.231], [1.965, 6.646, 8.517], [0.536, 7.417, 8.574], [7.146, 9.308, 11.206], [4.382, 4.26, 7.835], [9.349, 4.194, 9.288], [0.031, 8.687, 7.703], [7.431, 8.528, 7.279], [2.384, 9.603, 9.557], [3.295, 9.903, 12.114], [5.76, 9.405, 11.961], [0.649, 3.451, 5.954], [0.347, 5.81, 5.244], [7.01, 9.706, 9.638], [4.195, 2.248, 6.144], [9.213, 5.822, 5.559], [9.158, 5.789, 7.186], [5.993, 3.62, 11.571], [9.852, 1.128, 5.711], [4.629, 8.895, 14.252], [0.748, 1.834, 11.753], [8.248, 0.815, 5.883], [3.086, 7.684, 7.898], [8.273, 8.459, 5.864], [10.147, 2.132, 7.986], [2.628, 6.762, 11.519], [4.263, 3.358, 9.191], [3.798, 1.894, 8.703], [8.353, 1.548, 11.699], [1.569, 8.034, 11.595], [4.041, 7.391, 12.041], [9.18, 1.0, 23.702], [5.256, 9.836, 24.402], [5.283, 2.543, 22.047], [3.983, 2.694, 25.6], [5.456, 6.157, 24.09], [10.419, 10.054, 21.643], [9.495, 7.888, 23.26], [3.125, 4.418, 21.549], [5.966, 0.959, 20.241], [7.952, 2.261, 21.409], [7.693, 4.834, 20.794], [2.876, 7.719, 25.346], [8.461, 0.382, 19.574], [1.088, 4.37, 23.907], [5.35, 2.623, 24.06], [7.81, 0.957, 25.238], [0.418, 6.366, 23.89], [2.604, 5.6, 16.812], [3.205, 0.676, 19.634], [7.288, 0.302, 21.546], [2.636, 4.372, 25.209], [3.437, 9.674, 25.795], [9.025, 3.814, 23.428], [7.146, 6.883, 23.04], [0.018, 2.568, 24.167], [1.389, 0.904, 21.053], [6.055, 8.105, 24.892], [6.904, 5.944, 25.587], [3.842, 4.277, 23.564], [6.37, 4.342, 23.683], [0.194, 2.209, 22.074], [8.77, 9.478, 25.2], [1.182, 8.314, 24.437], [0.837, 6.31, 20.372], [4.444, 3.834, 20.045], [4.27, 0.822, 21.475], [6.42, 3.287, 20.516], [8.031, 7.578, 24.761], [1.986, 3.176, 18.32], [9.179, 2.626, 25.719], [5.268, 7.936, 17.21], [1.505, 2.702, 25.772], [1.606, 6.128, 25.651], [1.16, 0.711, 24.231], [5.47, 9.755, 22.222], [8.119, 6.865, 21.306], [2.172, 7.694, 14.983], [4.528, 6.142, 21.872], [10.267, 9.807, 23.638], [3.91, 7.747, 23.688], [5.072, 1.009, 15.196], [3.526, 4.552, 18.363], [6.194, 0.014, 25.978], [9.775, 9.289, 19.787], [9.853, 5.792, 21.883], [1.709, 8.234, 17.699], [0.932, 10.427, 19.233], [3.375, 7.774, 21.622], [5.295, 9.59, 15.968], [9.691, 3.018, 19.374], [7.942, 4.27, 25.085], [8.092, 9.0, 21.171], [6.473, 0.895, 23.673], [1.895, 6.504, 22.264], [4.044, 8.625, 19.714], [6.704, 2.709, 25.568], [9.334, 6.003, 25.097], [3.86, 0.897, 23.724], [4.061, 5.985, 25.609], [9.533, 3.732, 21.417], [2.735, 1.093, 25.37], [1.672, 8.179, 20.246], [6.937, 2.843, 18.583], [10.25, 6.954, 16.185], [8.929, 8.467, 16.034], [3.086, 3.03, 14.827], [5.714, 3.787, 14.981], [2.669, 10.007, 21.843], [6.745, 7.145, 19.669], [1.109, 4.317, 20.876], [9.899, 9.484, 15.128], [0.286, 3.778, 18.164], [7.765, 6.657, 17.022], [2.778, 9.541, 18.87], [5.429, 5.242, 17.905], [7.51, 1.179, 18.184], [0.301, 5.377, 13.96], [9.176, 9.018, 17.714], [8.571, 1.333, 16.896], [6.342, 6.758, 17.989], [10.239, 3.562, 16.588], [2.775, 2.303, 21.608], [4.572, 2.683, 15.519], [8.3, 4.366, 14.137], [2.846, 5.8, 19.8], [9.204, 5.63, 13.541], [6.206, 0.165, 17.551], [9.055, 5.706, 11.7], [4.566, 3.549, 12.376], [7.236, 9.032, 15.627], [1.548, 7.03, 16.395], [0.364, 5.546, 18.455], [3.545, 9.894, 17.31], [9.598, 7.328, 19.893], [4.381, 2.906, 17.233]]}, "structure_after_r2SCAN": {"cell_angstrom": [10.5, 10.5, 31.0], "elements": "O O O Si O O O Si Si Si O O O O Si O O O O O O O O O O Si Si O O O Si Si O Si O O Si O O O Si Si Si O Si O O Si O O O O O O O O Si O Si O O Si Si O Si O Si Si O Si O O O Hf O O Hf O O Hf O O O Hf O O Hf Hf Hf O O Hf Hf O O O Hf Hf O O O O O O O Hf O Hf Hf Hf O O O O O O O Hf O O Hf O O Hf O Hf O O O Hf Hf O Hf O O O O O O O O Hf Hf O O O Mo O O O O O O Mo O Mo O Mo O O O Mo O O Tc O O Tc O O O O Mo O O O O", "tags": "100111011010110110000010100110101110001000001010011100100010110000110111221221111112122221112211212222122111121212221111221121111111212112222121111111111111111111111111111111111", "positions_angstrom": [[8.065, 10.451, 11.902], [8.244, 7.063, 5.022], [1.873, 1.411, 6.842], [3.014, 3.822, 11.87], [8.56, 7.056, 14.205], [2.542, 6.306, 9.961], [1.326, 9.439, 7.111], [7.625, 6.16, 10.927], [9.789, 2.656, 9.426], [7.905, 9.722, 8.318], [7.091, 2.524, 12.094], [9.821, 8.393, 6.301], [7.562, 7.737, 11.266], [1.99, 2.653, 12.395], [4.308, 3.884, 6.231], [0.968, 0.231, 11.513], [5.682, 3.318, 9.986], [9.495, 9.501, 8.648], [7.973, 9.884, 5.107], [5.726, 4.216, 5.508], [7.394, 2.097, 5.375], [3.8, 10.243, 7.336], [9.755, 1.95, 12.45], [7.485, 3.846, 7.424], [7.568, 5.938, 9.321], [7.238, 3.66, 5.811], [0.405, 1.994, 6.591], [0.611, 2.561, 10.317], [6.555, 5.16, 11.639], [1.698, 5.361, 7.578], [4.413, 8.858, 12.653], [2.68, 9.256, 7.958], [3.144, 3.807, 10.25], [2.022, 9.554, 11.161], [8.611, 1.779, 10.104], [7.784, 0.582, 7.437], [1.443, 4.853, 6.047], [3.001, 4.612, 5.536], [2.475, 5.315, 12.282], [8.394, 4.509, 5.033], [8.338, 4.94, 8.282], [3.43, 1.327, 7.231], [1.965, 6.646, 8.517], [0.536, 7.417, 8.574], [7.129, 9.312, 11.201], [4.382, 4.26, 7.835], [9.344, 4.192, 9.289], [0.031, 8.687, 7.703], [7.431, 8.528, 7.279], [2.384, 9.597, 9.558], [3.273, 9.886, 12.128], [5.73, 9.411, 11.925], [0.649, 3.451, 5.954], [0.347, 5.81, 5.244], [7.008, 9.708, 9.633], [4.195, 2.248, 6.144], [9.213, 5.822, 5.559], [9.158, 5.789, 7.186], [5.993, 3.616, 11.561], [9.852, 1.128, 5.711], [4.646, 8.862, 14.238], [0.745, 1.822, 11.748], [8.248, 0.815, 5.883], [3.086, 7.684, 7.898], [8.273, 8.459, 5.864], [10.147, 2.132, 7.986], [2.624, 6.753, 11.514], [4.266, 3.356, 9.189], [3.798, 1.894, 8.703], [8.35, 1.543, 11.698], [1.559, 8.018, 11.588], [4.034, 7.385, 12.028], [9.186, 0.968, 23.659], [5.262, 9.805, 24.36], [5.302, 2.51, 22.007], [3.989, 2.662, 25.557], [5.462, 6.125, 24.047], [10.426, 10.046, 21.604], [9.499, 7.857, 23.206], [3.122, 4.382, 21.521], [5.97, 0.953, 20.194], [7.961, 2.248, 21.358], [7.705, 4.825, 20.763], [2.882, 7.688, 25.304], [8.442, 0.363, 19.52], [1.094, 4.338, 23.864], [5.356, 2.592, 24.017], [7.816, 0.925, 25.195], [0.424, 6.334, 23.847], [2.628, 5.599, 16.778], [3.212, 0.666, 19.585], [7.286, 0.291, 21.515], [2.642, 4.341, 25.166], [3.443, 9.643, 25.752], [9.034, 3.786, 23.384], [7.16, 6.84, 23.0], [0.024, 2.536, 24.124], [1.391, 0.896, 21.011], [6.061, 8.073, 24.849], [6.91, 5.913, 25.544], [3.848, 4.245, 23.521], [6.376, 4.311, 23.64], [0.201, 2.196, 22.036], [8.776, 9.446, 25.157], [1.188, 8.283, 24.394], [0.865, 6.296, 20.329], [4.45, 3.806, 20.007], [4.276, 0.802, 21.424], [6.423, 3.284, 20.49], [8.037, 7.547, 24.718], [2.005, 3.181, 18.263], [9.185, 2.595, 25.677], [5.295, 7.923, 17.196], [1.511, 2.671, 25.729], [1.612, 6.096, 25.608], [1.166, 0.679, 24.189], [5.482, 9.737, 22.177], [8.151, 6.851, 21.282], [2.187, 7.726, 15.007], [4.556, 6.111, 21.82], [10.273, 9.775, 23.596], [3.916, 7.715, 23.646], [4.985, 0.986, 15.119], [3.553, 4.54, 18.332], [6.2, -0.018, 25.935], [9.771, 9.293, 19.746], [9.876, 5.765, 21.838], [1.691, 8.202, 17.708], [0.939, 10.401, 19.201], [3.414, 7.734, 21.58], [5.272, 9.574, 15.969], [9.704, 2.995, 19.321], [7.948, 4.239, 25.042], [8.098, 8.993, 21.143], [6.479, 0.864, 23.63], [1.917, 6.468, 22.218], [4.092, 8.626, 19.691], [6.71, 2.678, 25.525], [9.34, 5.971, 25.054], [3.866, 0.866, 23.681], [4.067, 5.953, 25.566], [9.535, 3.708, 21.376], [2.741, 1.061, 25.328], [1.73, 8.156, 20.21], [6.961, 2.86, 18.559], [10.252, 6.949, 16.129], [8.921, 8.45, 16.006], [3.098, 3.102, 14.793], [5.758, 3.719, 14.94], [2.674, 10.003, 21.788], [6.814, 7.128, 19.609], [1.118, 4.291, 20.806], [9.878, 9.46, 15.075], [0.303, 3.778, 18.129], [7.784, 6.645, 16.944], [2.796, 9.517, 18.864], [5.455, 5.223, 17.869], [7.512, 1.198, 18.144], [0.313, 5.425, 13.917], [9.179, 9.018, 17.677], [8.579, 1.362, 16.863], [6.378, 6.734, 17.942], [10.258, 3.555, 16.554], [2.788, 2.285, 21.574], [4.567, 2.669, 15.476], [8.355, 4.307, 14.101], [2.869, 5.774, 19.759], [9.203, 5.615, 13.518], [6.194, 0.217, 17.467], [9.052, 5.715, 11.684], [4.566, 3.541, 12.363], [7.232, 9.026, 15.619], [1.548, 7.018, 16.394], [0.372, 5.555, 18.406], [3.533, 9.835, 17.277], [9.64, 7.34, 19.883], [4.402, 2.866, 17.191]]}, "run_times": ["melt and quench of 2 cells with the learned potential PET-MAD, 64 runs (177 atoms): 2,484 to 8,202 s each on 4 vCPUs (AMD EPYC, Intel Xeon).", "r²SCAN relaxation, 128 runs (177 atoms): 149 to 1,150 s each on 16 vCPUs (AMD EPYC, Intel Xeon).", "HSE06 single point, 4 runs (177 atoms): 838 to 1,922 s each on 16 vCPUs (AMD EPYC, Intel Xeon)."]}